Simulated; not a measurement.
{"formula": "NaLiTlSb", "space_group": "F-43m", "property": "Bader charges", "method": {"name": "r²SCAN, with Bader's analysis of the density", "program": "our DFT code", "known_error": "In our tests on over 100 crystals, our DFT code's and VASP's mean charges of an element differed by 0.01 e in the median, and by about 0.3 e at most, in perchlorates, where our DFT code's match a calculation with all the electrons."}, "notes": ["A Bader charge is not an oxidation state: in a salt it's usually smaller, and in an alloy it also counts how the atoms share the space.", "Our own script averages the atoms' charges, and gives any maximum of the density on a bond between two like atoms of a non-metal or metalloid to those atoms.", "The values leave out spin–orbit coupling.", "The remaining notes are on the crystal's structure and ground state.", "The ground state's two gaps alone don't show whether spin–orbit coupling has inverted the bands.", "With spin–orbit coupling a gap in r²SCAN is usually too narrow, unless the bands are inverted, so it needn't be nearer the real one than the gap without."], "caution": "The crystal's structure or ground state is in some doubt; see the notes after the results.", "structure": {"cell": {"a": 7.31}, "sites": [["Na", "4a", 0, 0, 0], ["Li", "4b", 0.5, 0.5, 0.5], ["Tl", "4c", 0.25, 0.25, 0.25], ["Sb", "4d", 0.75, 0.75, 0.75]], "relaxed_in": "r²SCAN", "starting_structure": "a calculated one from the Alexandria database"}, "values": {"mean_charges_e": {"Na": 0.8, "Li": 0.88, "Tl": -0.14, "Sb": -1.55}, "mean_basin_volumes_Å3": {"Na": 9.1, "Li": 4.3, "Tl": 34.5, "Sb": 49.6}}, "ground_state": {"method": "r²SCAN", "program": "our DFT code", "energy_above_hull_meV_per_atom": 41, "magnetic_order": "none"}, "notes_on_the_results": {"notes": ["The remaining notes are on the crystal's structure and ground state.", "Without spin–orbit coupling, a narrow gap in r²SCAN of a compound of Sb, Te, Hg or Tl can be too wide as well as too narrow."]}, "run_times": {"this_property": ["Our DFT code, r²SCAN single point with Bader charges (4 atoms, 7×7×7 k-mesh): 7 s on 4 vCPUs (Intel Xeon)."]}}